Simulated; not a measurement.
{"formula": "CoTa2O6", "space_group": "P321", "property": "refractive index and optical absorption", "method": {"name": "r²SCAN+U by independent particles, moved to HSE06's gap, without excitons, local fields, phonons or spin–orbit coupling", "program": "dft", "known_error": "We have no test on magnets, and in our tests on 54 other crystals with direct gaps over 1.2 eV, it missed the refractive index measured below the gap by 3% on average."}, "notes": ["In a magnet one shift for all transitions is crude, and those within an ion's own shell, which colour many such crystals, are missing.", "Spin–orbit coupling, which is left out, narrows the band gap by an estimated 0.05 eV, and may move the onsets by as much.", "The onsets share the error of HSE06's gap. In our tests on 44 magnetic insulators of 3d metals, HSE06 missed the measured gap, mostly an edge of absorption, by 0.7 eV on average, and was usually too wide.", "The remaining notes are on the crystal's structure and ground state.", "In our tests on oxides, the gap in r²SCAN with a U missed measured ones by 0.5 eV on average, and was about as often too wide as too narrow.", "r²SCAN+U can choose the wrong magnetic order, or give one to a crystal that really has none."], "caution": "The crystal's structure or ground state is in some doubt; see the notes after the results.", "structure": {"cell": {"a": 8.715, "c": 4.56}, "sites": [["Co", "1a", 0, 0, 0], ["Co", "2d", "1/3", "2/3", 0.4943], ["Ta", "3e", 0.6394, 0, 0], ["Ta", "3f", 0.3054, 0, 0.5], ["O", "6g", 0.0992, 0.542, 0.7387], ["O", "6g", 0.1127, 0.8791, 0.7635], ["O", "6g", 0.2102, 0.7804, 0.2568]], "relaxed_in": "r²SCAN+U (U = 2.3 eV on Co)", "starting_structure": "a calculated one from the Alexandria database"}, "values": {"refractive_index_at_long_wavelengths": 2.24, "electronic_permittivity": 5.03, "refractive_index_at_589_nm": 2.32, "refractive_index_at_589_nm_by_polarisation": {"across c": 2.29, "along c": 2.38}, "birefringence_at_long_wavelengths": 0.074, "birefringence_at_589_nm": 0.092, "abbe_number": 23, "onset_of_direct_absorption_at_1_per_μm_eV": 4.05, "onset_above_band_gap_eV": 0.16, "onset_of_direct_absorption_at_10_per_μm_eV": 4.32, "direct_absorption_at_589_nm_per_μm": 0, "efficiency_of_an_ideal_solar_cell_0.5_μm_thick_by_direct_absorption_percent": 0.0}, "ground_state": {"method": "r²SCAN+U", "program": "dft", "energy_above_hull_meV_per_atom": 12, "magnetic_order": "ferrimagnetic", "kind_of_order_is_decided_in_this_method": false}, "notes_on_the_results": {"notes": ["Every transition is moved up by 0.77 eV, which makes the least direct gap 3.98 eV, as in HSE06. The band gap in HSE06 is 3.89 eV, and without a phonon or the flip of a spin nothing is absorbed between the two.", "The transition across r²SCAN+U's least direct gap, at M, is forbidden or nearly so: its Kane energy 2|p|²/m is under 0.01 eV. The first transition at that point whose mean Kane energy is 1 eV or more lies 1.04 eV higher.", "The polarisations' onsets lie close together: their spread, from where one reaches 1 per μm to where all do, is 0.05 eV.", "Up to 11 eV, the mean ε₂, smoothed by 0.1 eV, has a peak of 6.7 at 6.5 eV.", "The remaining notes are on the crystal's structure and ground state.", "The crystal lies 12 meV per atom above another structure of this formula, one from the Materials Project in space group P4_2/mnm.", "The magnetic order is undecided, since the lowest states are too close to rank with confidence."]}, "run_times": {"this_property": ["HSE06 single point with band energies (27 atoms, 36 k-points, bands at 5 k-points, spin-polarised): 2.6 min on 16 vCPUs (AMD EPYC).", "r²SCAN+U single point with independent-particle optics (27 atoms, 200 k-points, 235 bands, k·p interpolation between the k-points, spin-polarised): 1.9 min on 16 vCPUs (AMD EPYC).", "r²SCAN+U single point with independent-particle optics (27 atoms, 200 k-points, 1 k-point for the optics, 85 empty bands, spin-polarised): 2.3 min on 16 vCPUs (AMD EPYC).", "Together these used 1.8 vCPU-hours."]}}